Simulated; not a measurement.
{"formula": "Ca3Ga3TaSi2O14", "space_group": "P321", "property": "relaxed structure and ground state", "method": {"name": "BLYP", "program": "dft", "in_general": "The crystal is relaxed with density functional theory in a plane-wave PAW code, using BLYP, a GGA functional, with spin. DFT starts from a learned potential's guess (PET-MAD or PET-OMat) where that lies near the starting structure, and from the starting structure too where the guess goes far. A few collinear magnetic orders are tried wherever a moment survives, and the relaxation keeps the starting symmetry unless such an order lowers it. All this is at 0 K, for perfectly ordered crystals, without zero-point energy, spin–orbit coupling, a Hubbard U or long-range dispersion forces."}, "values": {"volume_Å3_per_atom": 13.14, "density_g_per_cm3": 4.34, "formation_energy_eV_per_atom": -2.742, "band_gap_eV": 3.83, "least_direct_gap_eV": 3.96, "magnetic_order": "none"}, "structure": {"cell": {"a": 8.309, "c": 5.054}, "sites": [["Ca", "3e", 0.4198, 0, 0], ["Ga", "3f", 0.7392, 0, 0.5], ["Ta", "1a", 0, 0, 0], ["Si", "2d", "1/3", "2/3", 0.5503], ["O", "2d", "1/3", "2/3", 0.232], ["O", "6g", 0.0904, 0.2253, 0.2332], ["O", "6g", 0.1539, 0.672, 0.6887]], "relaxed_in": "BLYP", "starting_structure": "a measured one from the Crystallography Open Database", "before_relaxation": {"space_group": "P321", "cell": {"a": 8.108, "c": 4.985}, "sites": [["Ca", "3e", 0.4241, 0, 0], ["Ga", "3f", 0.7457, 0, 0.5], ["Ta", "1a", 0, 0, 0], ["Si", "2d", "1/3", "2/3", 0.5502], ["O", "2d", "1/3", "2/3", 0.2305], ["O", "6g", 0.0849, 0.225, 0.2367], ["O", "6g", 0.1572, 0.6806, 0.6871]]}}, "measured": ["Measured at an unlisted temperature: a = 8.108 Å and c = 4.985 Å (Zeitschrift für Kristallographie - New Crystal Structures 218, 389, 2003; COD 8100499). The relaxed volume is 6.5% larger. In the measured cell, the relaxed fractional coordinates put every atom within 0.07 Å of its measured place."], "notes_on_the_results": {"notes": ["Relaxed Ca₃Ga₃TaSi₂O₁₄: space group P321, 23 atoms in the primitive cell, 13.14 Å³ per atom, 4.34 g/cm³", "Neighbours: Ca has 8 O (4 at 2.40 to 2.41 and 4 at 2.75 to 2.96 Å). Ga has 4 O (2 at 1.87 and 2 at 1.89 Å) [GaO₄ tetrahedron, angles 101 to 126°]. Ta has 6 O at 2.01 Å [TaO₆ octahedron, angles 84 to 99°]. Si has 4 O (1 at 1.61 and 3 at 1.67 Å) [SiO₄ tetrahedron, angles 104 to 115°]. O1 has 1 Si at 1.61 Å and 3 Ca at 2.75 Å. O2 has 1 Ga at 1.87 Å, 1 Ta at 2.01 Å (Ga–O–Ta 118°) and 1 Ca at 2.40 Å. O3 has 1 Si at 1.67 Å, 1 Ga at 1.89 Å (Si–O–Ga 123°) and 2 Ca at 2.41 and 2.96 Å. The shortest Ga–Si distance is 3.13 Å, Ga–Ta 3.33 Å, Ca–Si 3.37 Å, Ca–Ta 3.49 Å, Ca–Ga 3.66 Å and Ga–Ga 3.75 Å.", "Formation energy: −2.742 eV per atom, from fcc Ca (space group Fm-3m), α-Ga (space group Cmce), bcc Ta (space group Im-3m), Si (space group Fd-3m) and O₂ molecules.", "Magnetism: no moments survive from a start with parallel spins.", "Band gap (BLYP): 3.83 eV, indirect, from a point near k = (0, 0, 0.33) to Γ. The least direct gap is 3.96 eV, at Γ. Here k is in the reciprocal axes of the conventional cell."]}, "run_times": {"this_calculation": ["The learned potential PET-MAD, first guess at the structure, which DFT may not use (23 atoms): 10 s on 4 vCPUs (AMD EPYC).", "BLYP single point, 2 runs (23 atoms): 20 s (36 k-points, spin-polarised) and 40 s (180 k-points) on 4 vCPUs (AMD EPYC).", "BLYP relaxation (23 atoms, 36 k-points, 11 steps): 2.6 min on 4 vCPUs (AMD EPYC).", "BLYP single point with band energies (23 atoms, 36 k-points, bands at 58 k-points): 12 s on 16 vCPUs (AMD EPYC).", "BLYP single point with band energies (23 atoms, 36 k-points, bands at 13 k-points): 19 s on 4 vCPUs (Intel Xeon).", "Together these used 19 vCPU-minutes."]}}